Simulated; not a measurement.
{"formula": "CrP2O7", "space_group": "C2/c", "property": "electric field gradients and quadrupole couplings", "method": {"name": "r²SCAN+U (U = 1 eV on Cr)", "program": "dft", "known_error": "In our tests on 74 crystals, none a known magnet or with a U, 83 quadrupole couplings lay typically 10% from the measured ones, but small ones can be far off, and in four salts with nearly degenerate d orbitals Fe's Mössbauer splittings were mostly 1.6 to 3 times too large."}, "notes": ["The gradients are for atoms at rest. Vzz is the tensor's principal value of largest size. A coupling is the size of eQVzz/h, for the isotope's tabulated quadrupole moment Q (Stone, IAEA, INDC(NDS)-0833, 2021). A site's number counts its element's sites in the structure's order.", "The gradients are those of the magnetic state, whose order, uneven filling of the orbitals or slight distortion can give a site a gradient or an asymmetry that the structure's symmetry forbids. Where it makes a site's atoms differ, the largest is given. An NQR line leaves out the hyperfine field of that order, which would split it.", "The remaining notes are on the crystal's structure and ground state.", "r²SCAN+U can choose the wrong magnetic order, or give one to a crystal that really has none."], "caution": "Some of these results are doubtful; see the notes after them.", "values": {"sites": {"Cr": {"Vzz_1e21_V_per_m2": -8.65, "asymmetry": 0.44, "isotope": "53Cr", "quadrupole_coupling_size_MHz": 31.4, "highest_NQR_line_MHz": 16.2}, "P1": {"Vzz_1e21_V_per_m2": 5.05, "asymmetry": 0.18}, "P2": {"Vzz_1e21_V_per_m2": 4.79, "asymmetry": 0.86}, "O1": {"Vzz_1e21_V_per_m2": 10.7, "asymmetry": 0.26, "Vzz_axis": "at 15° to its shortest bond (to P)", "isotope": "17O", "quadrupole_coupling_size_MHz": 6.62, "highest_NQR_line_MHz": 1.96}, "O2": {"Vzz_1e21_V_per_m2": 10.2, "asymmetry": 0.28, "Vzz_axis": "towards a neighbouring P", "isotope": "17O", "quadrupole_coupling_size_MHz": 6.31, "highest_NQR_line_MHz": 1.86}, "O3": {"Vzz_1e21_V_per_m2": 9.67, "asymmetry": 0.13, "Vzz_axis": "at 17° to its shortest bond (to P)", "isotope": "17O", "quadrupole_coupling_size_MHz": 5.99, "highest_NQR_line_MHz": 1.79}, "O4": {"Vzz_1e21_V_per_m2": 9.71, "asymmetry": 0.31, "Vzz_axis": "at 18° to its shortest bond (to P)", "isotope": "17O", "quadrupole_coupling_size_MHz": 6.01, "highest_NQR_line_MHz": 1.77}, "O5": {"Vzz_1e21_V_per_m2": 8.6, "asymmetry": 0.46, "Vzz_axis": "at 17° to its shortest bond (to P)", "isotope": "17O", "quadrupole_coupling_size_MHz": 5.32, "highest_NQR_line_MHz": 1.54}, "O6": {"Vzz_1e21_V_per_m2": 13.5, "asymmetry": 0.38, "Vzz_axis": "at 24° to its shortest bond (to P)", "isotope": "17O", "quadrupole_coupling_size_MHz": 8.39, "highest_NQR_line_MHz": 2.45}, "O7": {"Vzz_1e21_V_per_m2": 10.6, "asymmetry": 0.36, "Vzz_axis": "at 15° to its shortest bond (to P)", "isotope": "17O", "quadrupole_coupling_size_MHz": 6.54, "highest_NQR_line_MHz": 1.91}}}, "structure": {"cell": {"a": 9.441, "b": 8.012, "c": 12.895, "beta": 110.56}, "sites": [["Cr", "8f", 0.1486, 0.228, 0.1491], ["P", "8f", 0.1254, 0.0441, 0.9277], ["P", "8f", 0.1653, 0.4129, 0.3652], ["O", "8f", 0.0193, 0.04, 0.1464], ["O", "8f", 0.0151, 0.3858, 0.3783], ["O", "8f", 0.097, 0.1913, 0.9931], ["O", "8f", 0.18, 0.4178, 0.8187], ["O", "8f", 0.2037, 0.2679, 0.3003], ["O", "8f", 0.208, 0.0978, 0.5146], ["O", "8f", 0.2264, 0.093, 0.8639]], "relaxed_in": "r²SCAN+U (U = 1 eV on Cr)", "starting_structure": "a calculated one from the Alexandria database"}, "ground_state": {"method": "r²SCAN+U", "program": "dft", "energy_above_hull_meV_per_atom": 41, "magnetic_order": "ferromagnetic"}, "notes_on_the_results": {"notes": ["By Löwdin's projections, O1's p orbital along the axis of Vzz holds 1.52 electrons, and the two across it 1.75 each on average; O6's p orbital along the axis of Vzz holds 1.48 electrons, and the two across it 1.80 each on average; O7's p orbital along the axis of Vzz holds 1.52 electrons, and the two across it 1.75 each on average. These counts move charge from anions to cations, so they compare only between sites with like neighbours, and to about 0.03 electron. In our tests such counts followed large changes of a gradient, but not always those of about 10%.", "Where the asymmetry is near 1, Vzz's sign and axis say little.", "The remaining notes are on the crystal's structure and ground state.", "Another structure of this formula, one from the Materials Project in space group P2_1, lies 17 meV per atom below the crystal.", "The electrons with a U may settle in several states, and this is the lowest that a search found in this cell.", "In our tests on oxides of tetravalent or pentavalent Cr, so narrow a gap in r²SCAN with a U was typically a quarter of HSE06's. So it may be several times too narrow, though the only one that we could set against measurement was too wide."]}, "run_times": {"this_property": ["r²SCAN+U single point with electric field gradients (40 atoms, 128 k-points, spin-polarised): 2.0 min on 16 vCPUs (Intel Xeon).", "r²SCAN+U single point (40 atoms, 128 k-points, spin-polarised): 2.4 min on 16 vCPUs (Intel Xeon).", "Together these used 70 vCPU-minutes."]}}